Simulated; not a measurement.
{"formula": "BaSn3Sb2", "space_group": "C2/m", "property": "Mössbauer parameters", "of": {"nucleus": "121Sb"}, "method": {"name": "r²SCAN+rVV10", "program": "dft", "known_error": "In our tests its isomer shifts missed 16 measured ones by 0.5 mm/s on average, and its quadrupole couplings missed 83 measured ones of various elements, three of them Sb's, by 10% in the median."}, "notes": ["The parameters are for atoms at rest. Velocities are for the γ ray of 37.13 keV. The coupling is eQVzz, for the ground level's tabulated quadrupole moment Q of −543 mb (Stone, IAEA, INDC(NDS)-0833, 2021). A site's number counts its element's sites in the structure's order.", "The isomer shift is against InSb, from the density at the nucleus by a straight line that is fitted to the measured shifts of 16 sites. In our tests that line put InSb itself at +0.47 mm/s, and not at zero. How well it ranks similar crystals hasn't been tested.", "Spin–orbit coupling is left out, which can move the gradients at and beside Sn and Sb. In our tests it moved some heavy elements' by next to nothing, and Bi's in Bi₂Se₃ by over half.", "Where the asymmetry is near 1, the signs and Vzz's axis say little."], "caution": "The crystal's structure or ground state is in some doubt; see the notes after the results.", "values": {"sites": {"Sb1": {"isomer_shift_mm_per_s": -0.76, "quadrupole_coupling_mm_per_s": 2.59, "Vzz_1e21_V_per_m2": -5.91, "asymmetry": 0.03, "Vzz_axis": "at 55° to its shortest bond (to Sn)"}, "Sb2": {"isomer_shift_mm_per_s": -0.31, "quadrupole_coupling_mm_per_s": -3.41, "Vzz_1e21_V_per_m2": 7.78, "asymmetry": 0.83, "Vzz_axis": "at 16° to its shortest bond (to Sn)"}}, "mean_isomer_shift_mm_per_s": -0.53}, "structure": {"cell": {"a": 19.251, "b": 4.32, "c": 9.641, "beta": 106.97}, "sites": [["Ba", "4i", 0.1191, 0, 0.0776], ["Sn", "4i", 0.0576, 0, 0.4112], ["Sn", "4i", 0.2998, 0, 0.5866], ["Sn", "4i", 0.3623, 0, 0.3212], ["Sb", "4i", 0.2286, 0, 0.8313], ["Sb", "4i", 0.5131, 0, 0.7928]], "relaxed_in": "r²SCAN+rVV10", "starting_structure": "a calculated one from the Alexandria database"}, "ground_state": {"method": "r²SCAN+rVV10", "program": "dft", "energy_above_hull_meV_per_atom": 79, "magnetic_order": "none"}, "notes_on_the_results": {"notes": ["By Löwdin's projections, Sb1's valence shell holds 1.61 s and 3.49 p electrons, of which the p orbital along the axis of Vzz holds 1.20 electrons, and the two across it 1.15 each on average; Sb2's valence shell holds 1.60 s and 3.56 p electrons, of which the p orbital along the axis of Vzz holds 1.13 electrons, and the two across it 1.21 each on average. These counts move charge from anions to cations, so they compare only between sites with like neighbours, and to about 0.03 electron. In our tests an imbalance of under 0.2 electron followed the gradient poorly. In a few test crystals an s electron was worth about −19 mm/s of shift, and a p electron +1.", "The remaining notes are on the crystal's structure and ground state.", "The crystal's relaxation moved far from the starting structure."]}, "run_times": {"this_property": ["r²SCAN+rVV10 single point with electric field gradients, 2 runs (12 atoms): 28 s (525 k-points) and 28 s (240 k-points) on 16 vCPUs.", "r²SCAN+rVV10 single point (12 atoms, 240 k-points): 17 s on 16 vCPUs (AMD EPYC).", "Together these used 19 vCPU-minutes."]}}